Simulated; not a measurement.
{"formula": "C7H7CoNO6", "space_group": "C2/c", "property": "orbital make-up of the electronic states", "method": {"name": "r²SCAN+rVV10, with Löwdin's projections of the states", "program": "our DFT code", "known_error": "In our tests on 61 crystals, our DFT code and VASP agreed within 0.05 eV on a centre and 1 point on a share nine times in ten, but another choice of orbitals often changes a share by 10 to 60% of itself, and typically moves a centre by 0.1 eV, or by 0.3 for an early metal's d and 0.7 for a metal's p."}, "notes": ["Our DFT code projects the states on free atoms' orbitals, made orthogonal by Löwdin's method, and our own script averages over energy, so counts and shares are approximate.", "A shell's centre is the mean energy of the middle 80% of its filled states, over all its element's atoms, and its marks are the means around their 10% and 90% points. Its count includes its share of the bonds, so a formally empty shell has one too.", "What a shell has below the lowest energy that is counted, as in the 2s bands of N, O and F, is left out, so its count can be short.", "Energies are from the valence-band top, and states are counted down to −12 eV. A shell may have gaps between its marks, so its centre is a mean and needn't be a level. Weight in a distant band can pull a mark far out, and the centre too.", "The shares of the highest filled and the lowest empty state are means over any states that are degenerate with them. Those within 0.3 eV can differ, since a flatter band nearby can outweigh that state.", "The rest of the states lies in shells that aren't named, such as most elements' outer s, or in no orbital, as between the atoms. Most metals' empty p shells aren't projected on, so their neighbours' counts and shares take in part of that weight.", "The remaining notes are on the crystal's structure and ground state.", "Without a U, the gap in r²SCAN+rVV10 of a compound with moments on an open d shell can be several times too narrow.", "r²SCAN+rVV10 can choose the wrong magnetic order, or give one to a crystal that really has none."], "structure": {"cell": {"a": 9.773, "b": 11.949, "c": 7.216, "beta": 105.64}, "sites": [["N", "4e", 0, 0.1544, 0.25], ["H", "4e", 0, 0.8301, 0.25], ["H", "8f", 0.0656, 0.3966, 0.6109], ["H", "8f", 0.1132, 0.2718, 0.5975], ["H", "8f", 0.2029, 0.1454, 0.2187], ["Co", "4e", 0, 0.3354, 0.25], ["C", "4e", 0, 0.9208, 0.25], ["C", "8f", 0.1141, 0.0966, 0.2357], ["C", "8f", 0.1201, 0.0198, 0.7401], ["C", "8f", 0.2459, 0.4224, 0.2643], ["O", "8f", 0.0358, 0.3252, 0.5451], ["O", "8f", 0.1306, 0.4764, 0.2215], ["O", "8f", 0.253, 0.1796, 0.6908]], "relaxed_in": "r²SCAN+rVV10", "starting_structure": "a measured one from the Crystallography Open Database"}, "values": {"filled_shells": {"N 2p": {"electrons_per_atom": 3.2, "centre_eV": -5.37, "lower_mark_eV": -8.8, "upper_mark_eV": -2.7}, "H 1s": {"electrons_per_atom": 0.5, "centre_eV": -7.74, "lower_mark_eV": -9.7, "upper_mark_eV": -4.8}, "Co 3d": {"electrons_per_atom": 7.2, "centre_eV": -1.79, "lower_mark_eV": -4.7, "upper_mark_eV": 0.0}, "C 2p": {"electrons_per_atom": 2.3, "centre_eV": -6.3, "lower_mark_eV": -9.7, "upper_mark_eV": -2.8}, "O 2p": {"electrons_per_atom": 4.8, "centre_eV": -4.87, "lower_mark_eV": -8.8, "upper_mark_eV": -2.3}}, "shares_within_0.3_eV_of_the_valence_band_top_percent": {"Co 3d": 90, "O 2p": 5, "C 2p": 3, "N 2p": 1, "the rest": 1}, "shares_within_0.3_eV_of_the_conduction_band_bottom_percent": {"C 2p": 73, "O 2p": 12, "N 2p": 8, "Co 3d": 3, "the rest": 4}, "shares_of_the_highest_filled_state_percent": {"Co 3d": 89, "O 2p": 6, "C 2p": 3, "N 2p": 1, "the rest": 1}, "shares_of_the_lowest_empty_state_percent": {"C 2p": 74, "O 2p": 13, "N 2p": 6, "H 1s": 1, "Co 3d": 1, "the rest": 5}}, "ground_state": {"method": "r²SCAN+rVV10", "program": "our DFT code", "energy_above_hull_meV_per_atom": 146, "magnetic_order": "antiferromagnetic"}, "run_times": {"this_property": ["Our DFT code, r²SCAN+rVV10 single point with density of states (44 atoms, 4×4×4 k-mesh, 8×8×8 k-mesh for the density of states, spin-polarised): 4.6 min on 16 vCPUs (AMD EPYC)."]}}